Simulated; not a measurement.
{"formula": "Ag4Ga", "space_group": "I4/m", "property": "plasma frequency and Fermi velocity", "method": {"name": "r²SCAN", "program": "The DFT code and BoltzTraP2 26.3.1", "known_error": "In our tests on 28 metals, its plasma frequencies missed the measured ones by 13% in the median and were mostly too high, most of all in the magnets Fe and FeSn, at 1.7 and 2.6 times the measured."}, "notes": ["BoltzTraP2 interpolated the bands from 914 irreducible k-points. The sums over the Fermi surface are at 300 K, without spin–orbit coupling. The plasma frequency is Drude's, unscreened. All electrons are taken to have one mean free path λ, which isn't calculated. Correlations that make electrons heavier are left out."], "structure": {"cell": {"a": 6.418, "c": 4.132}, "sites": [["Ag", "8h", 0.1993, 0.3939, 0], ["Ga", "2a", 0, 0, 0]], "relaxed_in": "r²SCAN", "starting_structure": "a calculated one from the Alexandria database"}, "values": {"plasma_frequency_eV": 7.81, "rms_fermi_velocity_1e5_m_per_s": 12.1, "resistivity_times_mean_free_path_1e-16_ohm_m2": 10.1, "lowest_plasma_frequency_eV": 7.7, "highest_plasma_frequency_eV": 7.86, "resistivity_times_mean_free_path_along_best_axis_1e-16_ohm_m2": 10.1, "resistivity_times_mean_free_path_along_worst_axis_1e-16_ohm_m2": 10.2}, "ground_state": {"method": "r²SCAN", "program": "dft", "energy_above_hull_meV_per_atom": 22, "magnetic_order": "none"}, "notes_on_the_results": {"notes": ["The plasma frequency is 7.86 eV in the ab plane and 7.70 along c, with a root mean square of 7.81. On their own k-mesh, these sums have 0.27 states per eV and atom at the Fermi level.", "The resistivity times λ is 10.1 × 10⁻¹⁶ Ω m² in the ab plane and 10.2 along c, with a harmonic mean of 10.1."]}, "run_times": {"this_property": ["r²SCAN single point with band energies, 4 runs (5 atoms, 500 k-points): from 11 s (bands at 125 k-points) to 22 s (bands at 320 k-points) on 4 vCPUs (AMD EPYC), summing to 68 s.", "r²SCAN single point with band energies (5 atoms, 500 k-points, bands at 914 k-points): 10 s on 16 vCPUs (AMD EPYC).", "BoltzTraP2, band interpolation and Boltzmann transport, 3 runs (5 atoms, 4 bands): from 12 s (125 irreducible k-points) to 17 s (914 irreducible k-points) on 4 vCPUs (AMD EPYC), summing to 42 s.", "Together these used 10 vCPU-minutes."]}}